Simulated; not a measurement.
{"formula": "BaCuAl2", "space_group": "R3m", "property": "Bader charges", "method": {"name": "r²SCAN, with Bader's analysis of the density", "program": "our DFT code", "known_error": "In our tests on over 100 crystals, our DFT code's and VASP's mean charges of an element differed by 0.01 e in the median, and by about 0.3 e at most, in perchlorates, where our DFT code's match a calculation with all the electrons."}, "notes": ["Sites are numbered by element in the order of the structure's list, and are given only where an element's atoms differ by 0.05 e or more.", "A Bader charge is not an oxidation state: in a salt it's usually smaller, and in an alloy it also counts how the atoms share the space.", "Our own script averages the atoms' charges, and gives any maximum of the density on a bond between two like atoms of a non-metal or metalloid to those atoms.", "Electrons between the atoms, as in an electride, count as an atom's unless the density has a maximum there."], "caution": "The crystal's structure or ground state is in some doubt; see the notes after the results.", "structure": {"cell": {"a": 4.32, "c": 18.508}, "sites": [["Ba", "3a", 0, 0, 0], ["Cu", "3a", 0, 0, 0.18], ["Al", "3a", 0, 0, 0.5233], ["Al", "3a", 0, 0, 0.804]], "relaxed_in": "r²SCAN", "starting_structure": "a calculated one from the Alexandria database"}, "values": {"mean_charges_e": {"Ba": 1.12, "Cu": -1.78, "Al": 0.33}, "charges_of_unlike_sites_e": {"Al1": 0.48, "Al2": 0.18}, "mean_basin_volumes_Å3": {"Ba": 31.8, "Cu": 26.3, "Al": 20.8}}, "ground_state": {"method": "r²SCAN", "program": "our DFT code", "energy_above_hull_meV_per_atom": 69, "magnetic_order": "ferromagnetic", "kind_of_order_is_decided_in_this_method": false}, "notes_on_the_results": {"notes": ["The remaining notes are on the crystal's structure and ground state.", "The crystal lies 69 meV per atom above another structure of this formula, one built by analogy with a form of MgCuAl₂, in space group Cmcm.", "The magnetic order is undecided, since no order with opposed spins was tried. DFT often gives a metal weak moments that the real one lacks, so this one's may not be real."]}, "run_times": {"this_property": ["Our DFT code, r²SCAN single point with Bader charges (4 atoms, 2,560 k-points, spin-polarised): 26 s on 16 vCPUs (AMD EPYC)."]}}